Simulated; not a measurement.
{"formula": "WMo3Se2S6", "space_group": "P-6m2", "property": "point defect", "of": {"defect": "Se vacancy"}, "method": {"name": "DD-RSH-CAM supercell at one k-point, with the atoms held where r²SCAN+rVV10 left them after a search in PBEsol, and corrected for its size", "program": "VASP 6.6.1, with our DFT code for the band gap and the permittivities, and pydefect 0.10.1 for the correction", "known_error": "Seven anion vacancies' levels were 0.2 eV from measured ones on average."}, "caution": "Some of these results are doubtful; see the notes after them.", "structure": {"cell": {"a": 3.203, "c": 25.239}, "sites": [["W", "1a", 0, 0, 0], ["Mo", "1b", 0, 0, 0.5], ["Mo", "2h", "1/3", "2/3", 0.2459], ["Se", "2h", "1/3", "2/3", 0.4329], ["S", "2g", 0, 0, 0.1846], ["S", "2g", 0, 0, 0.3072], ["S", "2h", "1/3", "2/3", 0.0615]], "relaxed_in": "r²SCAN+rVV10", "starting_structure": "a calculated one from the Alexandria database"}, "values": {"host_band_gap_eV": 1.21, "stable_charges": [0], "transition_levels": []}, "ground_state": {"method": "r²SCAN+rVV10", "program": "our DFT code", "energy_above_hull_meV_per_atom": 10, "magnetic_order": "none"}, "notes_on_the_results": {"notes": ["Charges from +2 to −2 were calculated, in a supercell of 108 atoms whose images lie 9.6 Å apart. There, at one mean-value k-point, away from Γ, VASP relaxed nine defect structures with PBEsol, and then, with r²SCAN+rVV10, the best at each charge that the defect held. A relaxation stops, often at its first step in the second functional, once it is predicted to gain under 4 meV more in the first or 8 meV in the second, and that gain is counted. One that runs out of steps may have up to 50 meV left. The size correction (after Kumagai and Oba) uses a static permittivity taken as 6.0 to 15.0 by axis. In our DFT code's perturbation theory with r²SCAN a polar vibration is too near zero in frequency to fix the permittivity, and that vibration is taken as real and very soft.", "VASP then ran DD-RSH-CAM on two of the defect's structures and on the perfect cell, with the atoms held. Those are the states that were stable in r²SCAN or might become so, and the hybrid hasn't tested any other charge. The valence-band top is the perfect cell's highest level, moved by r²SCAN's step from its k-point to the true top, and the gap of 1.2 eV is DD-RSH-CAM's by our DFT code. These values leave out spin–orbit coupling, which hardly changes the ground state's gap. DD-RSH-CAM's share of exact exchange falls from 100% at short range to 8% at long range, which is the inverse of the crystal's electronic permittivity, and is half way between at 0.4 Å. Where a band edge is made of d levels whose shell isn't full, DD-RSH-CAM's gap can be far too wide: by 1 to 3 eV in the monoxides from MnO to NiO (Liu et al., 2020, J. Phys.: Condens. Matter 32, 015502). In our tests it is 0.7 eV too wide in TiO₂, whose shell is empty, and in LiCoO₂, whose cobalt has no moment, it is 6.5 eV where HSE06 gives 4.2.", "The defect is neutral at every Fermi level, with no level found in the gap. No positive state was found to be stable in the gap. No negative state was found to be stable in the gap (though the crossing (0/−1) lies only 0.21 eV inside the conduction band).", "Counting from the valence-band top, the study from r²SCAN+rVV10's energies, in HSE06's gap of 1.2 eV, has no level in the gap.", "At a charge of 0, its 3 nearest Mo (at first 2.51 Å away) move about 0.05 Å inwards.", "The remaining notes are on the crystal's structure and ground state.", "The crystal's relaxation began in space group P3m1 with 12 atoms in the primitive cell, and ended within 0.03 Å of the higher symmetry of space group P-6m2.", "At its size, the gap in r²SCAN+rVV10 is typically 20 to 40% too narrow, by our tests, and can be under half the real one."]}, "run_times": {"this_property": ["Our DFT code, r²SCAN DFPT permittivity and Born charges with their ground state (12 atoms, 200 k-points, further k-points of its own for the field's response): 38 s on 16 vCPUs (AMD EPYC).", "Our DFT code, RPA@r²SCAN dielectric matrix at one q-point with its ground state (12 atoms, 9 k-points, 935 empty bands, 150 eV screening cutoff): 64 s on 16 vCPUs (Intel Xeon).", "Our DFT code, DD-RSH-CAM single point, 2 runs (12 atoms, 162 k-points): 3.5 to 3.6 min each on 16 vCPUs (Intel Xeon).", "Our DFT code, DD-RSH-CAM's screened stand-in single point with band energies (12 atoms, 162 k-points, bands at 2 k-points): 6.0 min on 16 vCPUs (Intel Xeon).", "Our DFT code, r²SCAN single point, 2 runs (12 atoms): 10 s (49 k-points) and 20 s (288 k-points) on 4 vCPUs (AMD EPYC).", "Our DFT code, r²SCAN single point with band energies (12 atoms, 200 k-points, bands at 91 k-points): 13 s on 16 vCPUs (AMD EPYC).", "Our DFT code, r²SCAN single point with band energies (12 atoms, 200 k-points, bands at 13 k-points): 20 s on 4 vCPUs (AMD EPYC).", "Our DFT code, HSE06 single point with band energies (12 atoms, 162 k-points, bands at 2 k-points): 3.8 min on 16 vCPUs (AMD EPYC).", "Our DFT code, HSE06 single point (12 atoms, 162 k-points): 1.7 min on 16 vCPUs (AMD EPYC).", "Our DFT code, r²SCAN single point with band energies (12 atoms, 162 k-points, bands at 4 k-points): 11 s on 4 vCPUs (AMD EPYC).", "Our DFT code, r²SCAN DFPT Γ-point phonons, permittivity and Born charges with their ground state (12 atoms, 200 k-points, further k-points of its own for the field's response): 63 s on 16 vCPUs (AMD EPYC).", "pydefect, finite-size charge corrections, 10 runs: 2 to 3 s each on 4 vCPUs, summing to 24 s.", "Its runs, timed or not, include those on the perfect crystal, and the semilocal search for the defect's structures."]}}